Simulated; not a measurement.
{"formula": "Na2Rh2SnO6", "space_group": "C2/m", "property": "Bader charges", "method": {"name": "r²SCAN, with Bader's analysis of the density", "program": "our DFT code", "known_error": "In our tests on over 100 crystals, our DFT code's and VASP's mean charges of an element differed by 0.01 e in the median, and by about 0.3 e at most, in perchlorates, where our DFT code's match a calculation with all the electrons."}, "notes": ["A Bader charge is not an oxidation state: in a salt it's usually smaller, and in an alloy it also counts how the atoms share the space.", "Our own script averages the atoms' charges, and gives any maximum of the density on a bond between two like atoms of a non-metal or metalloid to those atoms.", "The values leave out spin–orbit coupling.", "The remaining notes are on the crystal's structure and ground state.", "In our tests on compounds of Rh, Ir, Pd, Pt or Au with oxygen or a halogen, the gap in r²SCAN was typically 30 to 50% narrower than HSE06's, which may itself be too wide."], "values": {"mean_charges_e": {"Na": 0.88, "Rh": 1.3, "Sn": 2.44, "O": -1.14}, "mean_basin_volumes_Å3": {"Na": 8.2, "Rh": 12.4, "Sn": 10.5, "O": 13.7}}, "structure": {"cell": {"a": 5.345, "b": 9.353, "c": 5.719, "beta": 109.93}, "sites": [["Na", "4g", 0, 0.1734, 0], ["Rh", "4h", 0, 0.334, 0.5], ["Sn", "2c", 0, 0, 0.5], ["O", "4i", 0.2606, 0, 0.303], ["O", "8j", 0.2357, 0.171, 0.6943]], "relaxed_in": "r²SCAN", "starting_structure": "a calculated one from the Alexandria database"}, "ground_state": {"method": "r²SCAN", "program": "our DFT code", "energy_above_hull_meV_per_atom": 12, "magnetic_order": "none"}, "run_times": {"this_property": ["Our DFT code, r²SCAN single point with Bader charges (11 atoms, 294 k-points): 14 s on 4 vCPUs (AMD EPYC)."]}}